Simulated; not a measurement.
{"formula": "MgHgSe2", "space_group": "Cm", "property": "Seebeck coefficient against doping and temperature", "of": {"carriers": "electrons"}, "method": {"name": "Boltzmann equation at a constant relaxation time, on r²SCAN's bands with spin–orbit coupling and without rVV10", "program": "The DFT code and BoltzTraP2 26.3.1", "known_error": "In our tests on 18 doped crystals with gaps under 1 eV in r²SCAN, it missed 76 measured coefficients by 24 μV/K in the median, and nine in ten by under 100."}, "notes": ["BoltzTraP2 interpolated the bands from 221 k-points that symmetry leaves distinct, and misses further points near the edges by about 1 meV.", "Each mass is that of one parabolic band with as many electrons and the same conductivity or Seebeck coefficient.", "The values without an axis are for grains of all orientations side by side. In so low a symmetry the axes are the conductivity's principal ones, which are found anew at each doping and temperature.", "While one sign of carrier conducts, the coefficient depends on how the relaxation time changes with energy, and not on its length. The second set of values has scattering in proportion to the density of states, which in doped crystals missed measurements by more, nearly always falling short, and sometimes had the wrong sign.", "The highest power factor is sought among the dopings of 10¹⁷ to 10²¹ per cm³ that give the coefficient the carriers' own sign, and leave the Fermi level within 0.5 eV of the gap.", "Doping only moves the Fermi level in the static crystal's bands, which is crude at 10²¹ per cm³. Phonon drag and polarons are left out, and whether the crystal can be so doped or so heated isn't calculated.", "The remaining notes are on the crystal's structure and ground state.", "Without spin–orbit coupling, a narrow gap in r²SCAN+rVV10 of a compound of Sb, Te, Hg or Tl can be too wide as well as too narrow."], "caution": "Some of these results are doubtful; see the notes after them.", "structure": {"cell": {"a": 14.17, "b": 4.289, "c": 7.339, "beta": 100.29}, "sites": [["Mg", "2a", 0, 0, 0], ["Mg", "2a", 0.2525, 0, 0.7483], ["Hg", "2a", 0.5027, 0, 0.5032], ["Hg", "2a", 0.75, 0, 0.2372], ["Se", "2a", 0.0693, 0, 0.7], ["Se", "2a", 0.3118, 0, 0.4379], ["Se", "2a", 0.5585, 0, 0.1754], ["Se", "2a", 0.8164, 0, 0.9197]], "relaxed_in": "r²SCAN+rVV10", "starting_structure": "a calculated one from the Alexandria database"}, "values": {"net_doping_per_cm3": [1e+18, 1e+19, 1e+20, 1e+21], "seebeck_coefficient_microvolt_per_K": {"300 K": [-238, -86, -25, null], "600 K": [-331, -153, -50, null], "900 K": [-388, -203, -74, null]}, "seebeck_coefficient_with_scattering_by_density_of_states_microvolt_per_K": {"300 K": [-186, -48, -4, null], "600 K": [-271, -98, -9, null], "900 K": [-323, -139, -18, null]}, "seebeck_coefficient_by_axis_microvolt_per_K": {"best conducting": {"300 K": [-238, -86, -25, null], "600 K": [-331, -153, -51, null], "900 K": [-388, -204, -77, null]}, "second": {"300 K": [-239, -87, -25, null], "600 K": [-332, -154, -51, null], "900 K": [-390, -204, -77, null]}, "third": {"300 K": [-238, -86, -23, null], "600 K": [-330, -152, -46, null], "900 K": [-386, -200, -68, null]}}, "conductivity_over_relaxation_time_1e18_per_ohm_m_s": {"300 K": [0.2, 1.8, 12, null], "600 K": [0.18, 1.6, 11, null], "900 K": [0.16, 1.5, 11, null]}, "conductivity_over_relaxation_time_by_axis_1e18_per_ohm_m_s": {"best conducting": {"300 K": [0.22, 2.0, 13, null], "600 K": [0.2, 1.9, 13, null], "900 K": [0.18, 1.7, 13, null]}, "second": {"300 K": [0.19, 1.7, 11, null], "600 K": [0.17, 1.6, 11, null], "900 K": [0.16, 1.5, 11, null]}, "third": {"300 K": [0.18, 1.6, 9.9, null], "600 K": [0.16, 1.5, 9.6, null], "900 K": [0.14, 1.3, 9.2, null]}}, "undoped_seebeck_coefficient_microvolt_per_K": {"600 K": -628, "900 K": -429}, "undoped_seebeck_coefficient_with_scattering_by_density_of_states_microvolt_per_K": {"600 K": -835, "900 K": -549}, "undoped_seebeck_coefficient_by_axis_microvolt_per_K": {"best conducting": {"600 K": -485, "900 K": -340}, "second": {"600 K": -718, "900 K": -497}, "third": {"600 K": -742, "900 K": -484}}, "undoped_conductivity_over_relaxation_time_1e18_per_ohm_m_s": {"600 K": 0.00024, "900 K": 0.012}, "undoped_conductivity_over_relaxation_time_by_axis_1e18_per_ohm_m_s": {"best conducting": {"600 K": 0.0003, "900 K": 0.015}, "second": {"600 K": 0.00022, "900 K": 0.011}, "third": {"600 K": 0.00021, "900 K": 0.01}}, "undoped_carriers_of_each_sign_per_cm3": {"600 K": 1200000000000000.0, "900 K": 6.6e+16}, "fermi_level_above_the_conduction_band_bottom_eV": {"300 K": [0.0, 0.11, 0.43, null], "600 K": [-0.06, 0.09, 0.42, null], "900 K": [-0.15, 0.05, 0.4, null]}, "conductivity_mass_in_electron_masses": {"300 K": [0.14, 0.16, 0.24, null], "600 K": [0.16, 0.17, 0.25, null], "900 K": [0.18, 0.19, 0.26, null]}, "seebeck_mass_in_electron_masses": {"300 K": [0.13, 0.14, 0.18, null], "600 K": [0.14, 0.15, 0.18, null], "900 K": [0.15, 0.15, 0.18, null]}, "highest_power_factor_over_relaxation_time_1e10_W_per_m_K2_s": {"300 K": 1.4, "600 K": 3.9, "900 K": 7.0}, "doping_at_that_power_factor_per_cm3": {"300 K": 4e+18, "600 K": 1e+19, "900 K": 3e+19}, "seebeck_coefficient_at_that_power_factor_microvolt_per_K": {"300 K": -135, "600 K": -136, "900 K": -136}, "gap_of_these_bands_eV": 1.0}, "ground_state": {"method": "r²SCAN+rVV10", "program": "dft", "energy_above_hull_meV_per_atom": 35, "magnetic_order": "none"}, "notes_on_the_results": {"notes": ["The bands have a gap of 1.00 eV, against a gap of 1.07 eV without spin–orbit coupling.", "Within 0.3 eV of their bottom, the conduction bands have minima at Γ (one valley).", "The undoped values hang on the gap, and the coefficient above all on the assumption that electrons and holes have the same relaxation time. At 600 and 900 K they hold only for a perfect crystal, since a real one's defects can outnumber so few carriers. At 600 K the coefficient can be tens of μV/K off, since the sums count no state over 18 kT from the Fermi level. At 300 K the gap is too wide for the sums to give them.", "A null Seebeck coefficient at one doping is where the Fermi level would lie over 0.5 eV beyond the gap, which wasn't calculated."]}, "run_times": {"this_property": ["r²SCAN single point, 2 runs (8 atoms): 17 s (48 k-points) and 36 s (200 k-points) on 4 vCPUs (AMD EPYC).", "r²SCAN single point with band energies, 2 runs (8 atoms, 48 k-points): 14 s (bands at 5 k-points) and 41 s (bands at 97 k-points) on 4 vCPUs (AMD EPYC).", "r²SCAN+SOC single point with band energies, 4 runs (8 atoms, 48 k-points): from 11 s (bands at 5 k-points) to 40 s (bands at 117 k-points) on 16 vCPUs (AMD EPYC), summing to 1.8 min.", "BoltzTraP2, band interpolation and Boltzmann transport (8 atoms, 12 bands, 221 irreducible k-points): 20 s on 4 vCPUs (Intel Xeon).", "BoltzTraP2, band interpolation and search for valleys (8 atoms, 12 bands, 221 irreducible k-points): 16 s on 4 vCPUs (Intel Xeon).", "Together these used 38 vCPU-minutes."]}}